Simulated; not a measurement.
{"formula": "HfZr14Ta", "space_group": "Amm2", "property": "orbital make-up of the electronic states", "method": {"name": "r²SCAN, with Löwdin's projections of the states", "program": "our DFT code", "known_error": "In our tests on 61 crystals, our DFT code and VASP agreed within 0.05 eV on a centre and 1 point on a share nine times in ten, but another choice of orbitals often changes a share by 10 to 60% of itself, and typically moves a centre by 0.1 eV, or by 0.3 for an early metal's d and 0.7 for a metal's p."}, "notes": ["Our DFT code projects the states on free atoms' orbitals, made orthogonal by Löwdin's method, and our own script averages over energy, so counts and shares are approximate.", "A shell's centre is the mean energy of the middle 80% of its filled states, over all its element's atoms, and its marks are the means around their 10% and 90% points. Its count includes its share of the bonds, so a formally empty shell has one too.", "Energies are from the Fermi level, and states are counted down to −17 eV. A shell may have gaps between its marks, so its centre is a mean and needn't be a level. Weight in a distant band can pull a mark far out, and the centre too.", "Densities of states are of both spins, and are converged to about 5%, except beside narrow peaks and in dips. Those at the Fermi level are averaged over about 0.1 eV, so beside a steep edge they take in its tail.", "The rest of the states lies in shells that aren't named, such as most elements' outer s, or in no orbital, as between the atoms. Most metals' empty p shells aren't projected on, so their neighbours' counts and shares take in part of that weight.", "These states are calculated without spin–orbit coupling, which would split Hf 5d and Ta 5d."], "structure": {"cell": {"a": 9.633, "b": 7.942, "c": 9.613}, "sites": [["Hf", "2a", 0, 0, 0], ["Zr", "2b", 0.5, 0, 0.0072], ["Zr", "2b", 0.5, 0, 0.5669], ["Zr", "4c", 0.2289, 0, 0.2304], ["Zr", "4c", 0.2666, 0, 0.7807], ["Zr", "4d", 0, 0.2124, 0.7292], ["Zr", "4e", 0.5, 0.2083, 0.2814], ["Zr", "8f", 0.2424, 0.2152, 0.5043], ["Ta", "2a", 0, 0, 0.443]], "relaxed_in": "r²SCAN", "starting_structure": "a calculated one from the Alexandria database"}, "values": {"filled_shells": {"Hf 5d": {"electrons_per_atom": 2.9, "centre_eV": -1.46, "lower_mark_eV": -2.8, "upper_mark_eV": -0.3}, "Zr 4d": {"electrons_per_atom": 3.1, "centre_eV": -1.43, "lower_mark_eV": -2.8, "upper_mark_eV": -0.3}, "Ta 5d": {"electrons_per_atom": 4.1, "centre_eV": -1.55, "lower_mark_eV": -2.8, "upper_mark_eV": -0.4}}, "states_at_the_fermi_level_per_eV_per_atom": 1.09, "mean_states_per_eV_per_atom_in_ranges_from_the_fermi_level": {"−1.5 to 0 eV": 1.25, "−0.3 to 0 eV": 1.28, "0 to 0.3 eV": 1.23, "0 to 1.5 eV": 1.29}, "shares_at_the_fermi_level_percent": {"Zr 4d": 79, "Hf 5d": 5, "Ta 5d": 4, "the rest": 12}, "states_at_the_fermi_level_per_eV_per_atom_of_its_element": {"Hf 5d": 0.86, "Zr 4d": 0.99, "Ta 5d": 0.69}}, "ground_state": {"method": "r²SCAN", "program": "our DFT code", "energy_above_hull_meV_per_atom": 90, "magnetic_order": "none"}, "notes_on_the_results": {"notes": ["Within 1.5 eV of the Fermi level the density of states, per eV and atom and averaged over about 0.1 eV, is highest (1.47) at −1.05 eV. Within 1.5 eV of the Fermi level it is lowest (0.97) at the lower end of that range."]}, "run_times": {"this_property": ["Our DFT code, r²SCAN single point with density of states (16 atoms, 144 k-points, 847-point k-mesh for the density of states): 1.9 min on 16 vCPUs (AMD EPYC)."]}}